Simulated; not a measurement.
{"formula": "C12H8N2O6U", "space_group": "Cc", "property": "relaxed structure and formation energy", "method": {"name": "r²SCAN+rVV10", "program": "dft", "known_error": "On molecular and organic crystals with hydrogen in our tests, none with a Hubbard U, it put 14 formation energies 0.1 eV per atom below their measured enthalpies, and made volumes 5% too small, on average."}, "notes": ["The values with spin–orbit coupling rest on a further run, with no atom moved. All the others leave it out. With Pa to Cm we haven't tested the coupling's effect on the formation energy, which can differ much between functionals.", "The hull is built from a list of measured and predicted phases of these elements, in the same method. Most of those were relaxed by a learned potential and then loosely by DFT, which in a few left the potential's cell as it was.", "In our tests the cohesive energies of Th to Cm missed by up to 1 eV per atom.", "The formation energy leaves out zero-point energy, which matters with so much hydrogen.", "An organic compound can lie far above the hull and still keep, since its bonds change only over high barriers.", "The groups are judged by their atoms' distances, and leave out bonds to metals.", "A label such as N1 counts that element's sites, in the structure's order.", "The formation energy is relative to N₂ molecules, H₂ molecules, α-U, graphite and O₂ molecules.", "Our list of phases has no other structure of this formula, so none was compared.", "Uranium has no stable isotope, so this crystal is radioactive.", "The gap in r²SCAN+rVV10 is typically 20 to 30% too narrow, by our tests.", "With spin–orbit coupling a gap in r²SCAN+rVV10 is usually too narrow, so it needn't be nearer the real one than the gap without."], "structure": {"cell": {"a": 8.397, "b": 12.395, "c": 11.83, "beta": 98.38}, "sites": [["N", "4a", 0, 0.0228, 0], ["N", "4a", 0.0089, 0.3342, 0.0241], ["H", "4a", 0.0792, 0.3942, 0.1865], ["H", "4a", 0.1085, 0.004, 0.8566], ["H", "4a", 0.1032, 0.239, 0.6215], ["H", "4a", 0.1619, 0.1313, 0.2509], ["H", "4a", 0.159, 0.2874, 0.4235], ["H", "4a", 0.3242, 0.1563, 0.7569], ["H", "4a", 0.3753, 0.0732, 0.9477], ["H", "4a", 0.404, 0.1387, 0.1492], ["U", "4a", 0.2375, 0.4144, 0.9261], ["C", "4a", 0.0164, 0.0568, 0.1089], ["C", "4a", 0.1273, 0.0303, 0.9447], ["C", "4a", 0.1583, 0.1007, 0.1649], ["C", "4a", 0.2176, 0.2206, 0.5941], ["C", "4a", 0.2467, 0.2458, 0.4845], ["C", "4a", 0.275, 0.0701, 0.9956], ["C", "4a", 0.291, 0.1061, 0.1077], ["C", "4a", 0.3396, 0.1729, 0.6692], ["C", "4a", 0.3694, 0.4555, 0.6651], ["C", "4a", 0.3947, 0.219, 0.4537], ["C", "4a", 0.4408, 0.2506, 0.3401], ["C", "4a", 0.483, 0.1454, 0.6311], ["O", "4a", 0.0745, 0.2933, 0.8202], ["O", "4a", 0.1053, 0.4792, 0.3716], ["O", "4a", 0.2478, 0.5034, 0.1063], ["O", "4a", 0.3651, 0.307, 0.9816], ["O", "4a", 0.3759, 0.4223, 0.7663], ["O", "4a", 0.3588, 0.3128, 0.2758]], "relaxed_in": "r²SCAN+rVV10", "before_relaxation": {"source": "a measured one from the Crystallography Open Database", "space_group": "Cc", "cell": {"a": 8.463, "b": 13.028, "c": 11.892, "beta": 96.82}, "sites": [["N", "4a", 0, 0.0216, 0], ["N", "4a", 0.0087, 0.344, 0.0234], ["H", "4a", 0.0478, 0.3984, 0.1774], ["H", "4a", 0.1109, 0.0135, 0.8636], ["H", "4a", 0.127, 0.2413, 0.6164], ["H", "4a", 0.153, 0.1269, 0.2306], ["H", "4a", 0.1865, 0.2777, 0.4387], ["H", "4a", 0.3209, 0.1595, 0.7431], ["H", "4a", 0.3513, 0.0817, 0.9448], ["H", "4a", 0.3714, 0.1449, 0.1302], ["U", "4a", 0.2405, 0.4204, 0.9285], ["C", "4a", 0.0143, 0.0567, 0.1043], ["C", "4a", 0.122, 0.034, 0.939], ["C", "4a", 0.149, 0.1032, 0.1566], ["C", "4a", 0.2245, 0.2222, 0.5941], ["C", "4a", 0.2605, 0.2431, 0.489], ["C", "4a", 0.2653, 0.0773, 0.9866], ["C", "4a", 0.2782, 0.114, 0.0973], ["C", "4a", 0.3377, 0.1711, 0.6682], ["C", "4a", 0.371, 0.461, 0.6661], ["C", "4a", 0.4038, 0.2146, 0.4538], ["C", "4a", 0.4539, 0.2365, 0.3394], ["C", "4a", 0.4746, 0.1382, 0.6285], ["O", "4a", 0.0739, 0.3135, 0.8149], ["O", "4a", 0.1201, 0.4748, 0.3811], ["O", "4a", 0.2542, 0.4966, 0.1123], ["O", "4a", 0.3599, 0.3155, 0.9797], ["O", "4a", 0.3772, 0.4266, 0.7665], ["O", "4a", 0.379, 0.2993, 0.2779]]}}, "values": {"formation_energy_eV_per_atom": -0.643, "energy_above_hull_meV_per_atom": 213, "cohesive_energy_eV_per_atom": 5.6, "band_gap_eV": 2.41, "gap_is_direct": true, "least_direct_gap_eV": 2.41, "density_g_per_cm3": 2.8, "volume_Å3_per_atom": 10.5, "magnetic_order": "none", "formation_energy_with_spin_orbit_eV_per_atom": -0.646, "band_gap_with_spin_orbit_eV": 2.18, "least_direct_gap_with_spin_orbit_eV": 2.18, "covalent_groups_of_non_metals_per_formula_unit": {"C6H4NO2": 2}, "dimensions_of_bonding": 1, "is_polar": true, "nearest_neighbours_Å": {"H–C": 1.08, "C–O": 1.22, "N–C": 1.34, "U–O": 1.77}, "neighbours": {"N1 and N2": "2 C at 1.34 to 1.35 Å (118 to 119° apart) and 1 U at 2.58 to 2.62 Å", "H1, H2, H3, H4, H5, H6, H7 and H8": "1 C at 1.08 Å", "U": "5 O (2 at 1.77 to 1.78 and 3 at 2.28 to 2.39 Å, the nearest two 179° apart) and 2 N at 2.58 and 2.62 Å", "C1 and C10": "1 N at 1.34 to 1.35 Å and 2 C at 1.39 to 1.50 Å", "C2 and C12": "1 H at 1.08 Å, 1 N at 1.34 Å and 1 C at 1.39 Å (N–C–C 122 to 123°)", "C3, C4, C5, C6, C7 and C8": "1 H at 1.08 Å and 2 C at 1.39 Å (C–C–C 119°)", "C9 and C11": "2 O at 1.22 to 1.30 Å (125° apart) and 1 C at 1.49 to 1.50 Å", "O1, O3 and O5": "1 C at 1.26 to 1.30 Å and 1 U at 2.28 to 2.39 Å", "O2 and O4": "1 U at 1.77 to 1.78 Å", "O6": "1 C at 1.22 Å"}, "lowest_mixture_of_other_formulas": [{"formula": "(NH4)4UO2(CO3)3", "space_group": "C2/c", "share_of_atoms": 0.483, "formation_energy_eV_per_atom": -1.171, "structure_is_from": "the Materials Project"}, {"formula": "C", "share_of_atoms": 0.369}, {"formula": "UO2", "space_group": "Cmce", "share_of_atoms": 0.062, "formation_energy_eV_per_atom": -3.712, "structure_is_from": "our own calculations"}, {"formula": "NH3·H2O", "space_group": "Pbca", "share_of_atoms": 0.048, "formation_energy_eV_per_atom": -0.675}, {"formula": "NH4CH2O2N", "space_group": "Ibam", "share_of_atoms": 0.038, "formation_energy_eV_per_atom": -0.731, "structure_is_from": "the Materials Project"}], "energy_above_that_mixture_meV_per_atom": 213}, "measured": ["Measured at an unlisted temperature: a = 8.463 Å, b = 13.028 Å, c = 11.892 Å and β = 96.82° (Andrews and Cahill, CrystEngComm, 2011; COD 7206851). The relaxed volume is 6.4% smaller. In the measured cell, the relaxed fractional coordinates put every atom but H within 0.27 Å of its measured place, and every H within 0.35 Å. A measured place of H is often rough, above all where it was found with X-rays, which hardly see H and put it too near the atom that it is bonded to. One C atom's nearest N in the measured crystal lies at 1.31 Å, and in the relaxed one those two lie 1.34 Å apart. Either the calculation or the measurement may be at fault, since published coordinates are often much less sure than the cell."], "notes_on_the_results": {"notes": ["DFT reaches this structure both by itself and after a learned potential has taken the relaxation's first steps. No distortion of lower symmetry was looked for, except any that an order of spins or orbitals brings, so the crystal may be unstable against one.", "Its volume ends 6% smaller than in the measured structure from which it began. The calculation leaves out thermal and zero-point expansion.", "The strongest bonds, judged by their lengths, form chains, and the shortest contact between those is H–H at 2.32 Å. Between atoms other than H it is C–O at 3.01 Å.", "No moments survive from a start with parallel spins.", "The band gap is direct, at a point near k = (0.72, 0, −0.37). The conduction bands are as low at the zone-boundary point k = (0, 1, 0), to within 0.01 eV. Here k is in the reciprocal axes of the conventional cell."]}, "run_times": {"relaxation_and_ground_state": ["The learned potential PET-OMat, first guess at the structure, which DFT may not use (58 atoms): 42 s on 4 vCPUs (AMD EPYC).", "r²SCAN+rVV10 single point, 3 runs (58 atoms): from 35 s (12 k-points) to 1.9 min (18 k-points, spin-polarised) on 16 vCPUs (AMD EPYC), summing to 4.2 min.", "r²SCAN+rVV10 relaxation, 5 runs (58 atoms): from 65 s (12 k-points, 3 steps) to 8.2 min (18 k-points, 22 steps) on 16 vCPUs (AMD EPYC), summing to 17 min.", "r²SCAN+rVV10 single point with band energies, 2 runs (58 atoms, 18 k-points): 72 s (bands at 54 k-points) and 81 s (bands at 46 k-points) on 16 vCPUs (AMD EPYC).", "r²SCAN+rVV10+SOC single point with band energies, 2 runs (58 atoms, 12 k-points): 4.8 min (bands at 13 k-points) and 74 min (with a search for the band edges over many further k-points) on 16 vCPUs (AMD EPYC).", "Together these used 27 vCPU-hours."]}}